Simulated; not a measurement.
{"formula": "La2Si2O7", "space_group": "P1", "property": "point defect", "of": {"defect": "interstitial O"}, "method": {"name": "HSE06 supercell at one k-point, with the atoms held where r²SCAN left them after a search in PBEsol, and corrected for its size", "program": "VASP 6.6.1, with our DFT code for the band gap and the permittivities, and pydefect 0.10.1 for the correction"}, "notes": ["Charges from +2 to −2 were calculated, in a supercell of 66 atoms whose images lie 9.6 Å apart. There, at one mean-value k-point, away from Γ, VASP relaxed 16 defect structures with PBEsol, and then, with r²SCAN, the best at each charge that the defect held. A relaxation stops, often at its first step in the second functional, once it is predicted to gain under 4 meV more in the first or 8 meV in the second, and that gain is counted. One that runs out of steps may have up to 50 meV left. The size correction (after Kumagai and Oba) uses a static permittivity of 11.5 to 14.9 by axis.", "Each charge's spin was chosen at a k-point that splits degenerate levels, and in PBEsol unless another came close there, so a higher one may be the true one. Only its likeliest places were calculated, so a lower one may have been missed. Only the nearest neighbours are listed, so longer bonds may be left out.", "The remaining notes are on the crystal's structure and ground state.", "The gap in r²SCAN is typically 20 to 30% too narrow, by our tests."], "caution": "Some of these results are doubtful; see the notes after them.", "structure": {"cell": {"a": 6.768, "b": 6.952, "c": 6.988, "alpha": 63.68, "beta": 88.03, "gamma": 88.82}, "sites": [["La", "1a", 0, 0, 0], ["La", "1a", 0.0624, 0.5271, 0.481], ["La", "1a", 0.3081, 0.003, 0.4921], ["La", "1a", 0.5745, 0.4412, 0.8538], ["Si", "1a", 0.1111, 0.4818, 0.9661], ["Si", "1a", 0.4614, 0.8725, 0.0539], ["Si", "1a", 0.5766, 0.4371, 0.3561], ["Si", "1a", 0.8082, 0.0183, 0.497], ["O", "1a", 0.0267, 0.6077, 0.0987], ["O", "1a", 0.2397, 0.6227, 0.7421], ["O", "1a", 0.2565, 0.2794, 0.0967], ["O", "1a", 0.3138, 0.9631, 0.857], ["O", "1a", 0.3205, 0.8202, 0.2652], ["O", "1a", 0.3667, 0.3552, 0.4779], ["O", "1a", 0.5556, 0.6257, 0.107], ["O", "1a", 0.6385, 0.0407, 0.01], ["O", "1a", 0.6437, 0.8488, 0.6441], ["O", "1a", 0.6755, 0.2317, 0.3233], ["O", "1a", 0.7085, 0.5079, 0.4982], ["O", "1a", 0.9316, 0.3906, 0.874], ["O", "1a", 0.9541, 0.9165, 0.3747], ["O", "1a", 0.9636, 0.1155, 0.6073]], "relaxed_in": "r²SCAN", "starting_structure": "a guess, made by putting other elements into another crystal's structure, and relaxing or resizing it with learned potentials"}, "values": {"host_band_gap_eV": 6.16, "stable_charges": [2, 1, 0, -2], "transition_levels": [{"charges": "+2/+1", "above_valence_band_eV": 0.75, "below_conduction_band_eV": 5.41}, {"charges": "+1/0", "above_valence_band_eV": 0.77, "below_conduction_band_eV": 5.39}, {"charges": "0/-2", "above_valence_band_eV": 2.96, "below_conduction_band_eV": 3.2}]}, "ground_state": {"method": "r²SCAN", "program": "our DFT code", "energy_above_hull_meV_per_atom": 18, "magnetic_order": "none"}, "notes_on_the_results": {"notes": ["VASP then ran HSE06 on five of the defect's structures and on the perfect cell, with the atoms held. Those are the states that were stable in r²SCAN or might become so, and the hybrid hasn't tested any other charge. The valence-band top is the perfect cell's highest level, moved by r²SCAN's step from its k-point to the true top, and the gap of 6.2 eV is HSE06's by our DFT code.", "As the Fermi level rises through the gap, the defect's charge goes from +2 to +1, then 0, then −2. (+2/+1) lies 0.75 eV above the valence-band top and 5.41 eV below the conduction-band bottom. (+1/0) lies 0.77 eV above the valence-band top and 5.39 eV below the conduction-band bottom. (0/−2) lies 2.96 eV above the valence-band top and 3.20 eV below the conduction-band bottom. It takes more than one electron at once (negative U), and there the charge −1 lies 0.23 eV higher.", "Counting from the valence-band top, the study from r²SCAN's energies, in the same gap, has (+2/+1) at 0.48 eV; (+1/0) at 0.89 eV; (0/−2) at 2.87 eV.", "At a charge of −2, it has 2 Si at 1.77 to 1.81 Å and 1 La at 2.60 Å. At a charge of 0, it has 1 O at 1.50 Å. At a charge of +1, with one unpaired electron and 76% of the atoms' spin on two O, it has 1 O at 1.39 Å. At a charge of +2, it has 2 O at 1.45 to 1.50 Å, and one O atom has moved 0.9 Å towards it.", "At a charge of +2, HSE06 leaves a force of 1.1 eV/Å, net of any in the perfect cell, on an atom, so that state might gain up to some tenths of an eV by relaxing.", "Much of the conduction-band bottom lies on La, whose 4f levels r²SCAN misplaces, so the defect's levels are less sure than usual.", "The charge +1 is stable by only 0.01 eV, which is within this method's error, so it may not be stable at all. In the study in r²SCAN, the last hole at a charge of +2 and +1 is bound hardly more deeply, if at all, than one that traps itself in the perfect crystal, which gains 1.00 eV with its self-interaction avoided. So it may belong or pass to the host, and those charges may not be stable. HSE06 often makes so wide a gap too narrow, by a few tenths of an eV or, in the widest, by over 2 eV, so levels may lie further from one edge or both than is given, and one just inside the true gap may be missed.", "The remaining notes are on the crystal's structure and ground state.", "The crystal lies 18 meV per atom above another structure of this formula, in space group P4_1."], "on_the_method": {"known_error": "This sort of defect wasn't checked systematically, but donors' levels deeper than 0.1 eV were 0.3 eV from measured ones on average, and anion vacancies' 0.5 eV."}}, "run_times": {"this_property": ["Our DFT code, r²SCAN single point (22 atoms, 36 k-points): 34 s on 4 vCPUs (Intel Xeon).", "Our DFT code, HSE06 single point with band energies (22 atoms, 3×3×3 k-mesh, bands at 2 k-points): 97 s on 16 vCPUs (AMD EPYC).", "Our DFT code, r²SCAN single point with band energies (22 atoms, 72 k-points, bands at 4 k-points): 18 s on 16 vCPUs (Intel Xeon).", "Our DFT code, r²SCAN DFPT Γ-point phonons, permittivity and Born charges with their ground state (22 atoms, 36 k-points, further k-points of its own for the field's response): 75 s on 16 vCPUs (AMD EPYC).", "pydefect, finite-size charge corrections, 19 runs: 2 to 3 s each on 4 vCPUs, summing to 40 s.", "Its runs, timed or not, include those on the perfect crystal, and the semilocal search for the defect's structures."]}}